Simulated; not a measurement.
{"what": "Modifying a surface, as before an etch: O replaced by 2 F, on fluorinated anatase TiO₂(001), with 4.7 terminal F per nm²", "coverage": "4 exchanges in the cell, which is 3.1 per nm², or 4/9 for each (1×1) cell of the unreconstructed face", "series": "The coverage changes, through 1, 2, 3, 4 and 6 in the cell.", "method": "Plane-wave PAW DFT in our DFT code, with a smooth cutoff centred on 570 eV, a Γ-centred 2×2 mesh, a dipole correction, and Gaussian smearing of 0.02 eV, extrapolated to zero. Slabs and gases were relaxed in r²SCAN+rVV10. RPBE, rev-vdW-DF2 and HSE06 are single points on the r²SCAN+rVV10 structures and lattice, and of those only rev-vdW-DF2 has dispersion. The cell keeps the untreated lattice, so a modified layer can be strained. Energies have no zero-point, thermal or spin–orbit terms, and none is a barrier. Each slab's energy had a search for lower electronic states, spin-polarised ones included (a lighter one in HSE06). Each gas is the lowest of a few shapes, in each functional's own lowest spin, which needn't be the measured ground state.", "starting_surface": "Ti₃₆F₁₂O₆₆, over 128.3 Å². The slab was cut from the bulk crystal, with 4 trilayers, of which the lowest 2 are held. In every third row of its Ti–O–Ti bridges each O was exchanged for two F, at places that were sought with the learned potential PET-MAD and ranked in r²SCAN+rVV10. Its back has the same ending, which is held too. The spacing of the opened rows is this cell's, and the slab leaves out the real clean face's reconstruction.", "search": "Basin hopping with short anneals, on the learned potentials PET-MAD-XS and PET-MAD-S (1.6), which have no spin, tried 8,444 structures, with the added atoms on the surface, in its bonds and beneath it. From the lowest, 200 more were tried on another learned potential. The lowest structures from other starting surfaces and at a neighbouring coverage (after a further search) were also tried here, first on a learned potential. The surface's own atoms could move, but none was added or lost beyond the exchange, which fixes only the net composition. A structure didn't count if a molecule had come off, if two like added atoms had bonded, if one lay among the held atoms, or if it stood over 6 Å above the starting top. DFT calculated 21 of them and relaxed 18, with PET-MAD-S choosing the optimiser's steps. The lowest in this cell needn't be the real surface's form, nor one that it can reach.", "known_errors": "This surface's values haven't been checked against measurements. On elemental metals, r²SCAN+rVV10 overbound 14 measured adatoms by a mean 12% of their bonds (0.41 eV), and RPBE erred by 5%. Against nine measured enthalpies of reactions among main-group gases, the bare electronic energies were off by a mean 2% (0.16 eV) in r²SCAN+rVV10, 8% in RPBE, 5% in rev-vdW-DF2 and 2% in HSE06. Against four of tungsten's fluorides, which also lack spin–orbit coupling, r²SCAN+rVV10 overbound by a mean 7% (0.9 eV). Removal energies haven't been checked against measurements, and aren't etch rates. They can jump by several eV between coverages, with how well the hole heals. Of about 1,600 whose remaining atoms another calculation also reached, a fifth were over 10% lower with the rest in its lowest known form. RPBE's removal energies can be far below the others'. In one test each on Si, TiN and HfO₂, relaxing the slabs in RPBE at its own volume raised them by 1, 5 and 19% (up to 0.65 eV), which closed under a fifth of that difference. A second search, twice as hard and from another seed, ended over 0.05 eV a cell above or below the first in 3 of 78 plain overlayers, and in 33 of 76 rebuilt layers. Those 33 differed by a median 3% of the mean reaction energy (0.04 eV), and four by over 10%. On the same structures and one k-point, VASP differed from our DFT code by a mean 0.7% in both 173 reaction energies (0.01 eV) and 100 removal energies (0.03 eV). Lower structures can still have been missed. A rebuilt layer's shift of levels depends on the structure that its search ended in, which all the methods share. In 76 such layers a second search moved it by a mean 22% (0.24 eV) in r²SCAN+rVV10, and by up to 2 eV, with a change of sign. It moved 78 plain overlayers' shifts by a mean 4%, and seven of those by 0.05 to 0.5 eV.", "lowest_structure_in_r²SCAN+rVV10": "Back bonds broken in the cell, besides those of the atoms that were exchanged: 1. Added atoms that lie beneath a neighbour: 1. New bonds among the surface's own atoms: 1 Ti–O.", "reaction_energies_eV (negative is downhill)": [{"reaction": "O(surface) + 2 HF(g) → 2 F(surface) + H₂O(g)", "mean_from_the_starting_surface": {"r²SCAN+rVV10": -1.53, "RPBE": -0.81, "rev-vdW-DF2": -1.24, "HSE06": -1.14}, "methods_on_its_sign": "they agree", "mean_from_3_to_4_in_the_cell": {"r²SCAN+rVV10": -1.47, "RPBE": -0.98, "rev-vdW-DF2": -1.24, "HSE06": -1.21}}, {"reaction": "O(surface) + F₂(g) → 2 F(surface) + 1/2 O₂(g)", "mean_from_the_starting_surface": {"r²SCAN+rVV10": -4.67, "RPBE": -3.85, "rev-vdW-DF2": -4.24, "HSE06": -4.34}, "methods_on_its_sign": "they agree"}], "taking_off_an_atom": {"about": "The energy to take one atom of the surface into the gas, alone or with ligands from within 5 Å. PET-MAD-S ranked up to 12 unlike atoms that have enough within that reach, mostly with only their own and the nearest others, and DFT relaxed what the easiest of those left behind. That had no further search, so each value is an upper bound on its reaction's energy in this cell. A lone atom was taken from a modified site. Bonds and moves are net changes, since a like atom can drop into the hole. Only these products were tried.", "from_this_surface": [{"leaves_as": "TiF₄(g)", "its_unpaired_electrons_in_r²SCAN+rVV10": 0, "energy_eV": {"r²SCAN+rVV10": 3.9, "RPBE": 0.9, "rev-vdW-DF2": 3.0, "HSE06": 2.64}, "methods_on_the_sign": "they agree", "bonds_cut": {"Ti–O": 2, "Ti–F": 4}, "its_ligands": "It had 4 of its 4 ligands already.", "atoms_tried": 6, "largest_move_of_the_rest_Å": 0.87}]}, "the_modified_layer": {"about": "All in r²SCAN+rVV10, as means over each group. For the surface's own atoms, two numbers are the values before and after the modification. Bonds are judged by distance. A back bond joins two of the starting surface's atoms, other than H and terminal groups, and counts as broken once it's 25% longer or another atom has gone into it. ICOHP (more negative for a stronger covalent bond, and not a bond energy) and the bond order ICOBI come from our DFT code's own, still provisional projection, and compare only between bonds of the same elements. Bader's charges are left out where their basins are in doubt. Löwdin's depend on the projection, and show only trends. The starting surface already has atoms like the added ones, so which count as added, here and in the structure, goes only by matching their places, and differs from the net change. That also counts any contact that has only slipped across our limit for a bond, with hardly a move.", "added_atoms": [{"atoms": "5 F, bonded to 2 Ti", "height_over_those_Å": -0.13, "Bader_charge_e": -0.72, "Löwdin_charge_e": -0.48, "F–Ti": {"length_Å": 1.982, "range_Å": [1.87, 2.11], "ICOHP_eV": -3.3, "ICOBI": 0.39}}, {"atoms": "2 F, bonded to 1 Ti", "height_over_those_Å": 1.72, "Bader_charge_e": -0.59, "Löwdin_charge_e": -0.37, "F–Ti": {"length_Å": 1.753, "ICOHP_eV": -6.45, "ICOBI": 0.96}}, {"atoms": "1 F, bonded to 3 Ti, with at least one of those over 0.6 Å above it", "height_over_those_Å": -0.57, "Bader_charge_e": -0.77, "Löwdin_charge_e": -0.51, "F–Ti": {"length_Å": 2.106, "range_Å": [2.05, 2.22], "ICOHP_eV": -2.27, "ICOBI": 0.24}}], "net_change_in_the_count_of_F_atoms, by_their_bonds_to_atoms_other_than_H": {"F with 1": 1, "F with 2": 6, "F with 3": 1}, "lowest_and_highest_added_atom_over_the_starting_top_Å": [-3.61, 0.33], "mean_distance_to_the_nearest_like_added_atom_Å": {"F": 2.91}, "the_surface's_atoms": [{"atoms": "6 Ti, bonded to 1 F of the added atoms", "rise_Å": 0.0, "Bader_charge_e": [2.35, 2.38], "change_of_Löwdin_charge_e": 0.02, "back_bonds_an_atom": {"before": 4.8, "kept": 4.2, "lost_in_the_exchange": 0.7, "new": {"O": 0.2}}, "kept_back_bonds": {"to": "O", "length_Å": [1.942, 1.94], "ICOHP_eV": [-4.3, -4.4], "ICOBI": [0.641, 0.662]}}, {"atoms": "3 Ti, bonded to 2 F of the added atoms", "rise_Å": 0.15, "Bader_charge_e": [2.33, 2.44], "change_of_Löwdin_charge_e": 0.1, "back_bonds_an_atom": {"before": 4.7, "kept": 3.3, "broken": 0.3, "lost_in_the_exchange": 1.0}, "kept_back_bonds": {"to": "O", "length_Å": [1.925, 1.969], "ICOHP_eV": [-4.35, -4.01], "ICOBI": [0.637, 0.6]}}, {"atoms": "1 Ti, bonded to 3 F of the added atoms", "rise_Å": 0.03, "Bader_charge_e": [2.35, 2.46], "change_of_Löwdin_charge_e": 0.1, "back_bonds_an_atom": {"before": 4.0, "kept": 2.0, "lost_in_the_exchange": 2.0}, "kept_back_bonds": {"to": "O", "length_Å": [1.953, 1.929], "ICOHP_eV": [-4.09, -4.42], "ICOBI": [0.597, 0.682]}}], "broken_back_bonds_in_the_cell": 1}, "levels_eV": {"about": "The edges are the highest filled and lowest empty levels on the mesh, from the vacuum over the top face. The whole slab's are often states of its untreated back, so the upper half's take only levels with a third or more of their weight above about the starting slab's middle, and can jump by 1 eV or more as a level crosses that share. They are a thin slab's, which may be surface states, and aren't the bulk's ionisation energy or electron affinity.", "edges": {"r²SCAN+rVV10": {"before": {"whole_slab": [-8.92, -6.04], "upper_half": [-8.92, -6.04]}, "after": {"whole_slab": [-9.06, -6.31], "upper_half": [-9.06, -6.31]}}, "HSE06": {"before": {"whole_slab": [-9.75, -5.72], "upper_half": [-9.75, -5.72]}, "after": {"whole_slab": [-9.91, -6.01], "upper_half": [-9.91, -6.01]}}}, "rise_of_the_vacuum_level_over_the_held_atoms'_potential": {"r²SCAN+rVV10": 0.25, "RPBE": 0.27, "rev-vdW-DF2": 0.26, "HSE06": 0.27}}, "other_structures": {"others_that_r²SCAN+rVV10_relaxed_to_within_0.01_to_0.2_eV_a_cell": 8, "some_with_other_sites_or_bonds (which needn't be the next lowest)": [{"r²SCAN+rVV10_energy_above_this_one_eV_a_cell": -0.01, "added_atoms": "4 F bonded to 2 Ti; 3 F bonded to 1 Ti; 1 F bonded to 3 Ti, with at least one of those over 0.6 Å above it. Broken bonds of the surface's own: 0."}, {"r²SCAN+rVV10_energy_above_this_one_eV_a_cell": 0.25, "added_atoms": "5 F bonded to 2 Ti; 2 F bonded to 1 Ti; 1 F bonded to 3 Ti. Broken bonds of the surface's own: 0."}]}, "structure": {"about": "Relaxed in r²SCAN+rVV10, in Cartesian Å, and without its 39 deepest atoms.", "cell": [[11.325, 0.0, 0.0], [0.0, 11.325, 0.0], [0.0, 0.0, 30.0]], "added": ["F 11.28 1.67 12.45", "F 3.81 1.51 12.43", "F 7.52 3.65 10.97", "F 11.32 11.29 10.47", "F 7.54 7.50 10.46", "F 3.71 11.25 10.45", "F 3.83 7.54 10.43", "F 3.77 9.39 8.51"], "others": ["F 3.77 9.39 12.45", "F 0.06 9.65 12.44", "F 7.48 9.13 12.44", "F 7.59 5.80 12.43", "F 3.73 5.96 12.41", "F 0.02 3.83 10.98", "O 11.29 7.40 10.97", "O 7.58 0.06 10.96", "O 3.77 3.74 10.90", "Ti 11.31 9.19 10.75", "Ti 7.56 9.59 10.75", "Ti 3.76 1.96 10.73", "Ti 3.77 9.39 10.73", "Ti 3.78 5.51 10.72", "Ti 0.01 1.82 10.71", "Ti 7.52 5.64 10.69", "Ti 7.55 1.77 10.40", "Ti 11.32 5.69 10.39", "O 1.85 1.90 10.26", "O 9.43 9.39 10.26", "O 5.68 5.57 10.24", "O 9.47 1.96 10.22", "O 5.65 1.88 10.21", "O 9.40 5.52 10.20", "O 5.62 9.45 10.20", "O 1.91 9.33 10.20", "O 1.89 5.60 10.19", "O 11.30 9.26 8.63", "O 7.56 9.51 8.62", "O 3.74 1.89 8.61", "O 0.01 1.94 8.61", "O 3.80 5.58 8.60", "O 7.56 1.78 8.59", "O 7.52 5.54 8.59", "O 11.31 5.70 8.58", "Ti 9.43 9.38 8.26", "Ti 1.88 1.87 8.24", "Ti 5.80 9.38 8.24", "Ti 1.74 9.37 8.24", "Ti 5.55 1.86 8.23", "Ti 5.66 5.61 8.23", "Ti 9.54 1.87 8.23", "Ti 1.99 5.62 8.22", "Ti 9.33 5.61 8.21", "O 1.85 11.28 7.88", "O 9.52 11.28 7.87", "O 5.60 11.28 7.86", "O 5.69 7.51 7.83", "O 9.34 7.50 7.82", "O 1.94 7.51 7.81", "O 1.87 3.75 7.81", "O 5.67 3.73 7.81", "O 9.43 3.74 7.80", "O 9.43 9.40 6.27", "O 5.66 9.40 6.27", "O 1.88 9.40 6.27", "O 1.88 1.85 6.27", "O 5.66 1.85 6.27", "O 9.43 1.85 6.27", "O 5.66 5.62 6.23", "O 1.88 5.62 6.23", "O 9.43 5.62 6.23", "Ti 5.66 11.29 5.90", "Ti 1.88 11.29 5.90", "Ti 9.43 11.29 5.90", "Ti 5.66 7.50 5.81", "Ti 1.88 7.50 5.81", "Ti 9.43 7.50 5.81", "Ti 9.43 3.74 5.81", "Ti 1.88 3.74 5.81", "Ti 5.66 3.74 5.81"]}, "run_times": ["r²SCAN+rVV10 relaxation of the starting surface in our DFT code, with other functionals' single points (114 atoms): 867 s on 16 vCPUs (AMD EPYC).", "r²SCAN+rVV10 relaxations of a gas in our DFT code, with other functionals' single points, 5 runs (2 to 5 atoms): 143 to 1,851 s each on 8 vCPUs (AMD EPYC).", "relaxations with the treatment undone, on the learned potential PET-MAD-S (1.6): 131 s on 16 vCPUs (AMD EPYC).", "HSE06 single points in our DFT code, from r²SCAN+rVV10's states (114 atoms): 2,371 s on 32 vCPUs (Intel Xeon).", "basin hopping on the learned potentials PET-MAD-XS and PET-MAD-S (1.6), 3 runs (118 atoms): 1,937 to 2,212 s each on 16 vCPUs (AMD EPYC, Intel Xeon).", "random changes to structures, with no calculation: 7 s on 4 vCPUs (Intel Xeon).", "relaxations with a learned potential, and not DFT, 3 runs (118 atoms): 3 to 19 s each on one shared H100.", "r²SCAN+rVV10 relaxations of a coverage's candidates in our DFT code, with other functionals' single points, 2 runs (118 atoms): 754 to 5,236 s each on 16 vCPUs (AMD EPYC, Intel Xeon).", "r²SCAN+rVV10 relaxations of the surfaces that products leave behind, in our DFT code, with other functionals' single points (113 atoms): 535 s on 16 vCPUs (AMD EPYC).", "HSE06 single points in our DFT code, from r²SCAN+rVV10's states (118 atoms): 91 s on one H100."]}